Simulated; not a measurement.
{"formula": "Sr2YTcO6", "space_group": "P2_1/c", "property": "orbital make-up of the electronic states", "method": {"name": "r²SCAN, with Löwdin's projections of the states", "program": "our DFT code", "known_error": "In our tests on 61 crystals, our DFT code and VASP agreed within 0.05 eV on a centre and 1 point on a share nine times in ten, but another choice of orbitals often changes a share by 10 to 60% of itself, and typically moves a centre by 0.1 eV, or by 0.3 for an early metal's d and 0.7 for a metal's p."}, "notes": ["Our DFT code projects the states on free atoms' orbitals, made orthogonal by Löwdin's method, and our own script averages over energy, so counts and shares are approximate.", "A shell's centre is the mean energy of the middle 80% of its filled states, over all its element's atoms, and its marks are the means around their 10% and 90% points. Its count includes its share of the bonds, so a formally empty shell has one too.", "What a shell has below the lowest energy that is counted, as in the 2s bands of N, O and F, is left out, so its count can be short.", "Energies are from the valence-band top, and states are counted down to −12 eV. A shell may have gaps between its marks, so its centre is a mean and needn't be a level. Weight in a distant band can pull a mark far out, and the centre too.", "The shares of the highest filled and the lowest empty state are means over any states that are degenerate with them. Those within 0.3 eV can differ, since a flatter band nearby can outweigh that state.", "The rest of the states lies in shells that aren't named, such as most elements' outer s, or in no orbital, as between the atoms. Most metals' empty p shells aren't projected on, so their neighbours' counts and shares take in part of that weight.", "The empty d shell of Sr is projected on for the shares, and not for the counts.", "The d shells of Sr and Y are wide enough to take in part of the neighbours' states, so their weight in the filled states can be too high.", "The remaining notes are on the crystal's structure and ground state.", "r²SCAN can choose the wrong magnetic order, or give one to a crystal that really has none."], "caution": "The crystal's structure or ground state is in some doubt; see the notes after the results.", "values": {"filled_shells": {"Y 4d": {"electrons_per_atom": 1.3, "centre_eV": -4.0, "lower_mark_eV": -6.0, "upper_mark_eV": -2.1}, "Tc 4d": {"electrons_per_atom": 4.5, "centre_eV": -4.53, "lower_mark_eV": -6.2, "upper_mark_eV": -0.3}, "O 2p": {"electrons_per_atom": 5.0, "centre_eV": -3.51, "lower_mark_eV": -5.7, "upper_mark_eV": -2.1}}, "shares_within_0.3_eV_of_the_valence_band_top_percent": {"Tc 4d": 53, "O 2p": 41, "Sr 4d": 3, "Y 4d": 1, "the rest": 2}, "shares_within_0.3_eV_of_the_conduction_band_bottom_percent": {"Tc 4d": 56, "O 2p": 38, "Sr 4d": 3, "Y 4d": 1, "the rest": 2}, "shares_of_the_highest_filled_state_percent": {"Tc 4d": 52, "O 2p": 43, "Sr 4d": 3, "the rest": 1}, "shares_of_the_lowest_empty_state_percent": {"Tc 4d": 57, "O 2p": 34, "Sr 4d": 4, "Y 4d": 2, "the rest": 2}, "other_spins_edge_below_the_valence_band_top_eV": 1.75, "other_spins_edge_above_the_conduction_band_bottom_eV": 0.65, "top_and_bottom_have_opposite_spins": false}, "structure": {"cell": {"a": 5.8, "b": 5.836, "c": 9.978, "beta": 125.41}, "sites": [["Sr", "4e", 0.26, 0.0331, 0.7498], ["Y", "2a", 0, 0, 0], ["Tc", "2d", 0.5, 0, 0.5], ["O", "4e", 0.1932, 0.0168, 0.2683], ["O", "4e", 0.2721, 0.7057, 0.0416], ["O", "4e", 0.3427, 0.2347, 0.041]], "relaxed_in": "r²SCAN", "starting_structure": "a calculated one from the Alexandria database"}, "ground_state": {"method": "r²SCAN", "program": "our DFT code", "energy_above_hull_meV_per_atom": 0, "magnetic_order": "ferromagnetic", "kind_of_order_is_decided_in_this_method": false}, "notes_on_the_results": {"notes": ["The remaining notes are on the crystal's structure and ground state.", "The magnetic order is undecided, since the lowest states are too close to rank with confidence.", "Without a U, the gap in r²SCAN of a compound with moments on an open d shell can be several times too narrow."]}, "run_times": {"this_property": ["Our DFT code, r²SCAN single point with density of states, 2 runs (20 atoms, 180 k-points, 700-point k-mesh for the density of states, spin-polarised): 77 s to 1.8 min each on 16 vCPUs (AMD EPYC).", "Of these, the runs added for the analysis of the shells (methods run: r²SCAN) used 21 vCPU-minutes.", "Of these, the runs added for the analysis of the band edges (methods run: r²SCAN) used 29 vCPU-minutes.", "A calculation may also rest on runs that weren't added for it."]}}